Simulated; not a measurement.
{"property": "XPS core-level shifts at a defect", "host": "bulk 2H-MoS₂", "formula": "MoS2", "space_group": "P6_3/mmc", "defect": "C on a site of S next to Cl on a site of S", "symbol": "C_S–Cl_S(+1)", "charge": 1, "series": ["Core-level shifts of the host's atoms around a guest on a site of S next to Cl on a site of S in bulk 2H-MoS₂"], "method": "Every value is calculated by DFT, and not measured, in the plane-wave PAW program VASP 6.6.1. The cell has 120 sites, on the measured lattice (Physical Review B 65, 0921051, 2002), with one mean-value k-point, a cutoff of 410 eV and the PAW files C, Cl_GW, Mo_sv and S_GW. The start is the lowest state of this charge in an earlier search of many sites, shapes and spins, in r²SCAN and HSE06. Its relaxation is in the meta-GGA r²SCAN, as a closed shell. That state's bonds, charges and core levels are used to choose at most three atoms, within 5.5 Å of the defect. On that structure, r²SCAN, the screened hybrid HSE06 and the GGA PBEsol give each one's binding energy as the difference of two total energies (ΔSCF), without and with a whole core hole. Its electron leaves the cell, the valence electrons relax, and the atoms and the other core electrons are held. The hole has no spin, and there is no spin–orbit coupling. Such an energy holds a constant of the PAW file, so only its shift is given, from a reference in the same supercell. Our own code aligns each cell with the perfect one by its far atoms' core levels, and takes out the potential of a charged defect's images, as Kumagai and Oba's point charges (Phys. Rev. B 89, 195205) in the crystal's calculated static permittivity. Bader charges are from critic2, with the smooth valence density summed in the whole density's basins, so they can differ from all-electron ones. The warm-ups start from neutral atoms' density, which in a charged cell draws a harmless warning from VASP's mixer (BRMIX).", "definitions": "A positive shift is to a higher binding energy. It's that between two peaks of one sample, with one Fermi level, in the limit of few defects. A defect that moves the Fermi level also moves all the peaks together, which isn't counted. A charged defect's own potential is counted, with no screening by free carriers or by a nearby defect of the other sign. The initial-state part is from the Kohn–Sham core level in the ground state, and the screening part is the rest, which is negative where the electrons screen the hole better than at the reference. The final state is the one that an SCF with a closed shell reached, and there are no satellites, widths or intensities. Few atoms lie beside a dilute defect, so a shift doesn't show that its peak could be seen. A small v is a vacancy.", "lab_check": "This method missed its lab check, whose mark was a mean miss of 25%. On 36 shifts of a host's atom with one or two known bonds changed, r²SCAN's mean miss was 0.63 eV, or 56% of the measured shifts' mean size (59% in HSE06 and 52% in PBEsol). Of the 34 that were measured at 0.3 eV or more, it gave 33 the right sign and 1 almost no shift, but it gave the smaller shift of Si–H in silicon the wrong sign. All are lines of O, C, Si, Ge or As, so no metal's line was checked, and none was measured at a lone defect in a bulk crystal. They are of the same bond at a surface, at an interface or in a film, where its strain, screening and charge differ. Our shift was too large in 13 of the 14 where our defect was charged (mostly O–H), and too small in 15 of the 22 where it was neutral. On 6 shifts between two forms of a guest, mostly in heavily doped or implanted samples, r²SCAN's mean miss was 2.55 eV (89%), with every sign right. Most of that miss is from two shifts in SiO₂ between forms of opposite charge, which it made about 2.5 times too large.", "known_error": "In our tests in r²SCAN, a cell about twice as large moved 35 shifts at 16 charged defects by a mean 0.02 eV (1.5% of their mean size) and at most 0.08, and 12 shifts at 6 neutral ones by a mean 0.04 eV (6%) and at most 0.15, at a deep defect in silicon. A cutoff of 600 eV with harder PAW files for the light elements moved 20 shifts by a mean 0.01 eV (0.7%). Like atoms' core levels in the perfect cells differ by up to 0.04 eV, and mostly by under 0.01, so a shift of under 0.1 eV means little. Searching 61 defects again, with three times the random moves, found a lower state at 7 of their 183 stable charges (4%).", "notes": ["In our test on one pair of gas molecules, the frozen core of this PAW file for Mo made the Mo 3d shift 7% larger than all-electron ΔSCF's in PySCF."], "lines": [{"line": "C 1s", "atom": "C1", "which": "the defect's own C", "neighbours_in_r²SCAN": "3 Mo at 2.01 Å", "Bader_charge_in_r²SCAN_e": -0.9, "against": "the line of C_S(-2) in the same crystal", "no_value": {"r²SCAN": "With the core hole, holes spilt into the valence band."}}, {"line": "Cl 2p", "atom": "Cl2", "which": "the defect's own Cl", "neighbours_in_r²SCAN": "3 Mo at 2.52 Å, 1 C at 2.72 Å and 6 S at 3.20 to 3.21 Å", "Bader_charge_in_r²SCAN_e": -0.48, "against": "the line of Cl_S(+1) in the same crystal", "no_value": {"r²SCAN": "With the core hole, the far atoms feel about half of the usual charge or less, by a rough test of ours. So unless a filled defect level is only polarised, the valence band may have given the defect much of an electron, leaving a hole spread over the cell, whose energy this cell can't give."}}, {"line": "Mo 3d", "atom": "Mo5", "which": "the Mo whose bonds the defect changes most, or one of several such, which is on or near a site of its own, 2.0 Å from the nearest part of the defect", "neighbours_in_r²SCAN": "1 C at 2.01 Å, 4 S at 2.40 to 2.41 Å and 1 Cl at 2.52 Å", "Bader_charge_in_r²SCAN_e": 1.33, "against": "the line of Mo in the perfect crystal", "shift_eV": {"r²SCAN": 0.37, "HSE06": 0.45, "PBEsol": 0.34}, "agreement_between_methods": "The three methods agree on the sign. They span 0.11 eV, or 28% of their mean size.", "parts_in_r²SCAN_eV": {"initial_state": 0.38, "screening": -0.01}, "alignment_and_images_included_in_r²SCAN_eV": 0.16, "reference_sites_in_r²SCAN": [{"neighbours": "6 S at 2.40 Å", "Bader_charge_e": 1.26}]}], "structure_in_r²SCAN": {"shape": "One C lies 0.67 Å from a 3-fold site of S, with 3 Mo at 2.01 Å. One Cl lies on a 3-fold site of S, with 3 Mo at 2.52 Å, 1 C at 2.72 Å and 6 S at 3.20 to 3.21 Å. Those two atoms are 2.72 Å apart.", "largest_force_eV_per_Å": 0.02, "triplet_above_the_closed_shell_at_this_structure_and_k_point_eV": 0.33, "nearest_and_most_shifted_atoms": {"columns": "atom, x, y and z (Å from the defect's middle), Bader charge (e), and initial-state shift (eV; C 1s, Cl 2p, Mo 3d and S 2p) from its own site in the perfect crystal, or for one of the defect's own atoms from its reference", "rows": ["C1 -0.002 -0.001 1.358 -0.90 +1.99", "Cl2 0.002 0.001 -1.358 -0.48 -0.46", "Mo3 -1.542 0.889 0.430 +1.34 +0.38", "Mo4 -0.001 -1.781 0.430 +1.33 +0.38", "Mo5 1.541 0.890 0.428 +1.33 +0.38", "S6 3.115 0.010 2.019 -0.61 +0.34", "S7 -1.551 -2.706 2.019 -0.61 +0.35", "S8 -3.119 0.010 2.019 -0.61 +0.34", "S9 1.567 2.694 2.019 -0.61 +0.34", "S10 1.547 -2.707 2.019 -0.61 +0.34", "S11 -1.569 2.694 2.019 -0.61 +0.34", "S12 3.192 -0.014 -1.076 -0.63 +0.30", "S13 1.585 2.773 -1.076 -0.63 +0.30", "S14 -1.587 2.771 -1.075 -0.63 +0.30", "S15 1.606 -2.761 -1.076 -0.63 +0.30", "S16 -3.192 -0.013 -1.076 -0.63 +0.30"]}, "references": {"C_S(-2)": "One C lies 0.51 Å from a 3-fold site of S, with 3 Mo at 2.02 to 2.03 Å.", "Cl_S(+1)": "One Cl lies on a 3-fold site of S, with 3 Mo at 2.47 Å and 1 S at 3.15 Å."}, "primitive_cell_Å": ["3.1690 0.0000 0.0000", "-1.5845 2.7444 0.0000", "0.0000 0.0000 12.3240"], "supercell_matrix": [[4, 0, 0], [0, -1, -1], [3, 5, 0]], "nearest_image_Å": 12.7}, "run_times": ["r²SCAN relaxation in VASP, with core levels and a triplet's single point, 3 runs (120 atoms): 667 to 1,124 s each on 16 vCPUs (AMD EPYC, Intel Xeon).", "r²SCAN relaxation of the perfect cell in VASP, with core levels (120 atoms): 295 s on 16 vCPUs (AMD EPYC).", "r²SCAN single point in VASP, and its Bader charges in critic2, 4 runs (120 atoms): 241 to 639 s each on 16 vCPUs (AMD EPYC).", "r²SCAN single points without a core hole and with each, in VASP, from a semilocal warm-up, 5 runs (120 atoms): 448 to 1,038 s each on 16 vCPUs (AMD EPYC, Intel Xeon).", "HSE06 single point without a core hole, in VASP, from a semilocal warm-up, 2 runs (120 atoms): 1,136 to 1,521 s each on 16 vCPUs (AMD EPYC).", "HSE06 single point with a core hole, in VASP, from a semilocal warm-up, 2 runs (120 atoms): 1,475 to 1,817 s each on 16 vCPUs (AMD EPYC, Intel Xeon).", "PBEsol single points without a core hole and with each, in VASP, from a semilocal warm-up, 2 runs (120 atoms): 425 to 572 s each on 16 vCPUs (AMD EPYC, Intel Xeon).", "PBEsol single point without a core hole, in VASP, from a semilocal warm-up (120 atoms): 118 s on 16 vCPUs (AMD EPYC)."]}